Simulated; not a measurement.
{"formula": "Ca2ZnO3", "space_group": "Cmc2_1", "property": "point defect", "of": {"defect": "La on Ca's site"}, "method": {"name": "r²SCAN supercell at one k-point, searched from several starting structures in PBEsol, corrected for its size, and set against HSE06's band edges", "program": "VASP 6.6.1, with our DFT code for the band edges and the permittivity, and pydefect 0.10.1 for the correction"}, "notes": ["Charges from +1 to −1 were calculated, in a supercell of 72 atoms whose images lie 9.7 Å apart. There, at one mean-value k-point, away from Γ, VASP relaxed eleven defect structures with PBEsol, and then, with r²SCAN, the best at each charge that the defect held. A relaxation stops, often at its first step in the second functional, once it is predicted to gain under 4 meV more in the first or 8 meV in the second, and that gain is counted. One that runs out of steps may have up to 50 meV left. The size correction (after Kumagai and Oba) uses a static permittivity of 7.1 to 13.7 by axis.", "The remaining notes are on the crystal's structure and ground state.", "The gap in r²SCAN is typically 20 to 30% too narrow, by our tests."], "caution": "Some of these results are doubtful; see the notes after them.", "values": {"host_band_gap_eV": 4.07, "stable_charges": [1, 0], "transition_levels": [{"charges": "+1/0", "above_valence_band_eV": 4.0, "below_conduction_band_eV": 0.07, "kind": "shallow donor"}], "formation_energy_with_fermi_level_at_valence_band_top_eV": {"+1": -2.19, "0": 1.81}, "formation_energy_with_fermi_level_in_mid_gap_eV": -0.16, "growth_for_these_energies": {"favours_the_defect": "most", "chemical_potentials_from_elements_at_0_K_eV": {"La": -4.3, "Ca": -3.17}, "in_equilibrium_with": ["the phases into which the crystal would decompose, in its place", "elemental Zn", "solid CaO from the Materials Project", "solid ZnO from the Materials Project", "solid La₂O₃ from the Materials Project"]}}, "structure": {"cell": {"a": 11.246, "b": 6.483, "c": 4.83}, "sites": [["Ca", "8b", 0.1601, 0.1772, 0], ["Zn", "4a", 0, 0.3382, 0.4701], ["O", "4a", 0, 0.3683, 0.051], ["O", "8b", 0.1536, 0.1766, 0.5095]], "relaxed_in": "r²SCAN", "starting_structure": "a calculated one from the Alexandria database"}, "ground_state": {"method": "r²SCAN", "program": "our DFT code", "energy_above_hull_meV_per_atom": 100, "magnetic_order": "none"}, "notes_on_the_results": {"notes": ["Aligned by the mean electrostatic potential, HSE06's valence-band top lies 0.79 eV below r²SCAN's, and its conduction-band bottom 0.32 eV above r²SCAN's, whose gap is 2.96 eV with the supercell's settings. Unless it is said below, a deep level stays put while those edges move, so its depth changes by that edge's shift.", "The level (+1/0) is shallow: no deeper state of its electron was found by a search that began in PBEsol, and a hydrogen-like model with a calculated band mass of 0.42 free-electron masses binds it by roughly 0.069 eV.", "At a charge of +1, it has 5 O at 2.23 to 2.47 Å, where Ca had 5 O at 2.20 to 2.46 Å.", "These energies put the crystal 100 meV per atom above its competing phases of other formulas, so it is taken as level with them, which narrows the chemical potentials' range or fixes them.", "Where La has a partly filled d or f shell, its levels are less sure, since r²SCAN misplaces such a shell. At a charge of −1 the extra electrons spread widely from each of the search's usual starting structures that settled in PBEsol, whose conduction band lies too low. So four distorted starting structures were relaxed again at a k-point where that band lies 0.98 eV higher. The lowest structure that kept those electrons localised was relaxed in r²SCAN at the usual k-point, but gave no such state there. A DX centre isn't ruled out.", "These numbers aren't settled, and are only for information. With the Fermi level at the valence-band top, the formation energy came out at 7.02 eV at a charge of −1.", "O₂ is taken as no richer than at 1000 K and 1 bar, and all else is at 0 K. With the Fermi level less than 2.19 eV above the valence-band top its energy is below zero, so it would form until it had pushed the Fermi level back. No growth is in equilibrium with so unstable a crystal. Its own atoms' chemical potentials are on average 0.10 eV higher than those that are used, and one element's may be many times that, which would shift the formation energies, but not the levels.", "Only the nearest neighbours are listed, so longer bonds may be left out. HSE06 often makes so wide a gap too narrow, by a few tenths of an eV or, in the widest, by over 2 eV, so levels may lie further from one edge or both than is given, and one just inside the true gap may be missed. The edges' error also passes into the formation energies of charged states, and of those with a shallow or localised carrier.", "Another form of this crystal is 2 meV per atom lower, so this one may be unstable to a distortion that this supercell can't hold."], "on_the_method": {"known_error": "Twenty donors' levels were 0.15 eV from measured ones on average, but the seven deeper than 0.1 eV were 0.4 off and the worst 1.4; formation energies were 0.5 eV off for Schottky and Frenkel pairs, nearly all in halides, and a like calculation of neutral oxygen vacancies was 0.8 eV off."}}, "run_times": {"this_property": ["Our DFT code, r²SCAN single point (12 atoms, 48 k-points): 9 s on 4 vCPUs (AMD EPYC).", "Our DFT code, HSE06 single point with band energies (12 atoms, 48 k-points, bands at 1 k-point): 50 s on 16 vCPUs (AMD EPYC).", "Our DFT code, r²SCAN single point with band energies (12 atoms, 150 k-points, bands at 4 k-points): 14 s on 4 vCPUs (AMD EPYC).", "Our DFT code, r²SCAN DFPT Γ-point phonons, permittivity and Born charges with their ground state (12 atoms, 48 k-points, further k-points of its own for the field's response): 32 s on 16 vCPUs (AMD EPYC).", "pydefect, finite-size charge corrections, 11 runs: 2 to 3 s each on 4 vCPUs (AMD EPYC), summing to 28 s.", "Its runs, timed or not, include those on the perfect crystal, and any on an element, but not those behind its hull of competing phases."]}}